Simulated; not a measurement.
{"series": "Ions by the loss of X from Si(OSiMe3)X3, in the gas", "what_changes": "the ligand X", "about": "These values are gathered from the members' own records, and the series may have further members that aren't given here. A pair of members is compared in the methods that have both. The methods disagree on it if two put it in opposite orders, each by more than any stated margin, and it's otherwise too close to tell if one is within that margin. Signs are counted likewise. A percentage is null where the mean size is within the margin. Agreement between methods doesn't show that they're right.", "quantities": [{"quantity": "the threshold at 0 K of dissociative attachment, with the electron on what is lost, in eV", "methods_and_checks": ["A threshold is the least energy that an electron has to bring for the parts at rest, with no barrier or resonance calculated, and a negative one means that the step gives out energy. Single points in PySCF, in a triple-zeta basis with diffuse functions (quadruple zeta for CCSD(T)), on ωB97X-D3(BJ) structures, with a shared spin–orbit shift and, unless the value is vertical, zero-point energy. A member may never have been made. Each ion has the lowest form that any start reached. Other isomers weren't searched for, and may lie lower. Thresholds of attachment aren't checked against measurements."], "members": [{"member": "e⁻ + SiH3(OSiMe3) → SiH2(OSiMe3) + H⁻ (X = H)", "ωB97M-V": 3.2, "PBE0-D3(BJ)": 3.14, "r²SCAN-D4": 3.06, "B2GP-PLYP-D3(BJ)": 3.34, "CCSD(T)": 3.23}, {"member": "e⁻ + SiF3(OSiMe3) → SiF2(OSiMe3) + F⁻ (X = F)", "ωB97M-V": 3.75, "PBE0-D3(BJ)": 3.57, "r²SCAN-D4": 3.61, "B2GP-PLYP-D3(BJ)": 3.64, "CCSD(T)": 3.78}, {"member": "e⁻ + SiCl3(OSiMe3) → SiCl2(OSiMe3) + Cl⁻ (X = Cl)", "ωB97M-V": 1.32, "PBE0-D3(BJ)": 1.19, "r²SCAN-D4": 1.13, "B2GP-PLYP-D3(BJ)": 1.25, "CCSD(T)": 1.32}], "agreement": {"margin": 0.05, "all methods": {"on_each_member's_sign": {"agree": 3, "disagree": 0}, "on_each_pair's_order": {"agree": 3, "disagree": 0}}, "PBE0-D3(BJ) against ωB97M-V": {"on_each_member's_sign": {"agree": 3, "disagree": 0}, "on_each_pair's_order": {"agree": 3, "disagree": 0}, "mean_difference": -0.123, "mean_absolute_difference_as_percent_of_the_mean_size": 4.5, "mean_absolute_difference_in_changes_between_members_as_percent_of_their_mean_size": 4.9}, "r²SCAN-D4 against ωB97M-V": {"on_each_member's_sign": {"agree": 3, "disagree": 0}, "on_each_pair's_order": {"agree": 3, "disagree": 0}, "mean_difference": -0.157, "mean_absolute_difference_as_percent_of_the_mean_size": 5.7, "mean_absolute_difference_in_changes_between_members_as_percent_of_their_mean_size": 2.1}, "B2GP-PLYP-D3(BJ) against ωB97M-V": {"on_each_member's_sign": {"agree": 3, "disagree": 0}, "on_each_pair's_order": {"agree": 3, "disagree": 0}, "mean_difference": -0.0133, "mean_absolute_difference_as_percent_of_the_mean_size": 3.9, "mean_absolute_difference_in_changes_between_members_as_percent_of_their_mean_size": 10.3}, "CCSD(T) against ωB97M-V": {"on_each_member's_sign": {"agree": 3, "disagree": 0}, "on_each_pair's_order": {"agree": 3, "disagree": 0}, "mean_difference": 0.02, "mean_absolute_difference_as_percent_of_the_mean_size": 0.7, "mean_absolute_difference_in_changes_between_members_as_percent_of_their_mean_size": 1.2}}}, {"quantity": "the threshold at 0 K of dissociative ionisation, in eV", "methods_and_checks": ["A threshold is the least energy that an electron has to bring for the parts at rest, with no barrier or resonance calculated, and a negative one means that the step gives out energy. Single points in PySCF, in a triple-zeta basis with diffuse functions (quadruple zeta for CCSD(T)), on ωB97X-D3(BJ) structures, with a shared spin–orbit shift and, unless the value is vertical, zero-point energy. A member may never have been made. Each ion has the lowest form that any start reached. Other isomers weren't searched for, and may lie lower. The check that follows covers only the members that are marked as within it. On 16 measured thresholds of dissociative ionisation (of halomethanes, three hydrides and three carbonyls), ωB97M-V is off by a mean of 0.25 eV (2.1%), which passes the limit of 3% that was set beforehand, as do its trends."], "members": [{"member": "e⁻ + SiH3(OSiMe3) → SiH2(OSiMe3)⁺ + H + 2 e⁻ (X = H)", "ωB97M-V": 10.51, "PBE0-D3(BJ)": 10.48, "r²SCAN-D4": 10.56, "B2GP-PLYP-D3(BJ)": 10.46, "CCSD(T)": 10.63}, {"member": "e⁻ + SiF3(OSiMe3) → SiF2(OSiMe3)⁺ (rearranged) + F + 2 e⁻ (X = F)", "note": "SiF2(OSiMe3)⁺ has 1 stretched or broken Si–C bond (4.47 Å) and 1 new Si–C contact at a bonding distance (1.82 Å). So this value isn't comparable with an intact ion's.", "ωB97M-V": 12.87, "PBE0-D3(BJ)": 12.77, "r²SCAN-D4": 12.92, "B2GP-PLYP-D3(BJ)": 12.9, "CCSD(T)": 13.09}, {"member": "e⁻ + SiCl3(OSiMe3) → SiCl2(OSiMe3)⁺ + Cl + 2 e⁻ (X = Cl)", "ωB97M-V": 11.76, "PBE0-D3(BJ)": 11.74, "r²SCAN-D4": 11.76, "B2GP-PLYP-D3(BJ)": 11.68, "CCSD(T)": 11.79}], "agreement": {"margin": 0.05, "all methods": {"on_each_member's_sign": {"agree": 3, "disagree": 0}, "on_each_pair's_order": {"agree": 3, "disagree": 0}}, "PBE0-D3(BJ) against ωB97M-V": {"on_each_member's_sign": {"agree": 3, "disagree": 0}, "on_each_pair's_order": {"agree": 3, "disagree": 0}, "mean_difference": -0.05, "mean_absolute_difference_as_percent_of_the_mean_size": 0.4, "mean_absolute_difference_in_changes_between_members_as_percent_of_their_mean_size": 3.4}, "r²SCAN-D4 against ωB97M-V": {"on_each_member's_sign": {"agree": 3, "disagree": 0}, "on_each_pair's_order": {"agree": 3, "disagree": 0}, "mean_difference": 0.0333, "mean_absolute_difference_as_percent_of_the_mean_size": 0.3, "mean_absolute_difference_in_changes_between_members_as_percent_of_their_mean_size": 2.1}, "B2GP-PLYP-D3(BJ) against ωB97M-V": {"on_each_member's_sign": {"agree": 3, "disagree": 0}, "on_each_pair's_order": {"agree": 3, "disagree": 0}, "mean_difference": -0.0333, "mean_absolute_difference_as_percent_of_the_mean_size": 0.5, "mean_absolute_difference_in_changes_between_members_as_percent_of_their_mean_size": 4.7}, "CCSD(T) against ωB97M-V": {"on_each_member's_sign": {"agree": 3, "disagree": 0}, "on_each_pair's_order": {"agree": 3, "disagree": 0}, "mean_difference": 0.123, "mean_absolute_difference_as_percent_of_the_mean_size": 1.1, "mean_absolute_difference_in_changes_between_members_as_percent_of_their_mean_size": 8.1}}}, {"quantity": "the threshold at 0 K of dissociative attachment, with the electron on what remains, in eV", "methods_and_checks": ["A threshold is the least energy that an electron has to bring for the parts at rest, with no barrier or resonance calculated, and a negative one means that the step gives out energy. Single points in PySCF, in a triple-zeta basis with diffuse functions (quadruple zeta for CCSD(T)), on ωB97X-D3(BJ) structures, with a shared spin–orbit shift and, unless the value is vertical, zero-point energy. A member may never have been made. Each ion has the lowest form that any start reached. Other isomers weren't searched for, and may lie lower. Thresholds of attachment aren't checked against measurements."], "members": [{"member": "e⁻ + SiH3(OSiMe3) → SiH2(OSiMe3)⁻ + H (X = H)", "ωB97M-V": 2.56, "PBE0-D3(BJ)": 2.52, "r²SCAN-D4": 2.58, "B2GP-PLYP-D3(BJ)": 2.67, "CCSD(T)": 2.61}, {"member": "e⁻ + SiF3(OSiMe3) → SiF2(OSiMe3)⁻ + F (X = F)", "ωB97M-V": 4.86, "PBE0-D3(BJ)": 4.86, "r²SCAN-D4": 5.05, "B2GP-PLYP-D3(BJ)": 5.02, "CCSD(T)": 5.03}, {"member": "e⁻ + SiCl3(OSiMe3) → SiCl2(OSiMe3)⁻ + Cl (X = Cl)", "ωB97M-V": 2.24, "PBE0-D3(BJ)": 2.32, "r²SCAN-D4": 2.39, "B2GP-PLYP-D3(BJ)": 2.29, "CCSD(T)": 2.28}], "agreement": {"margin": 0.05, "all methods": {"on_each_member's_sign": {"agree": 3, "disagree": 0}, "on_each_pair's_order": {"agree": 3, "disagree": 0}}, "PBE0-D3(BJ) against ωB97M-V": {"on_each_member's_sign": {"agree": 3, "disagree": 0}, "on_each_pair's_order": {"agree": 3, "disagree": 0}, "mean_difference": 0.0133, "mean_absolute_difference_as_percent_of_the_mean_size": 1.2, "mean_absolute_difference_in_changes_between_members_as_percent_of_their_mean_size": 4.6}, "r²SCAN-D4 against ωB97M-V": {"on_each_member's_sign": {"agree": 3, "disagree": 0}, "on_each_pair's_order": {"agree": 3, "disagree": 0}, "mean_difference": 0.12, "mean_absolute_difference_as_percent_of_the_mean_size": 3.7, "mean_absolute_difference_in_changes_between_members_as_percent_of_their_mean_size": 6.5}, "B2GP-PLYP-D3(BJ) against ωB97M-V": {"on_each_member's_sign": {"agree": 3, "disagree": 0}, "on_each_pair's_order": {"agree": 3, "disagree": 0}, "mean_difference": 0.107, "mean_absolute_difference_as_percent_of_the_mean_size": 3.3, "mean_absolute_difference_in_changes_between_members_as_percent_of_their_mean_size": 4.2}, "CCSD(T) against ωB97M-V": {"on_each_member's_sign": {"agree": 3, "disagree": 0}, "on_each_pair's_order": {"agree": 3, "disagree": 0}, "mean_difference": 0.0867, "mean_absolute_difference_as_percent_of_the_mean_size": 2.7, "mean_absolute_difference_in_changes_between_members_as_percent_of_their_mean_size": 5.0}}}]}